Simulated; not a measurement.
{"formula": "Sb2Br9", "space_group": "P-3m1", "property": "Bader charges", "method": {"name": "r²SCAN+rVV10, with Bader's analysis of the density", "program": "our DFT code", "known_error": "In our tests on over 100 crystals, our DFT code's and VASP's mean charges of an element differed by 0.01 e in the median, and by about 0.3 e at most, in perchlorates, where our DFT code's match a calculation with all the electrons."}, "notes": ["Sites are numbered by element in the order of the structure's list, and are given only where an element's atoms differ by 0.05 e or more.", "A Bader charge is not an oxidation state: in a salt it's usually smaller, and in an alloy it also counts how the atoms share the space.", "Our own script averages the atoms' charges, and gives any maximum of the density on a bond between two like atoms of a non-metal or metalloid to those atoms.", "Electrons between the atoms, as in an electride, count as an atom's unless the density has a maximum there.", "The values leave out spin–orbit coupling."], "caution": "The crystal's structure or ground state is in some doubt; see the notes after the results.", "structure": {"cell": {"a": 7.437, "c": 9.212}, "sites": [["Sb", "2d", "1/3", "2/3", 0.1928], ["Br", "3e", 0.5, 0, 0], ["Br", "6i", 0.1658, 0.8342, 0.3292]], "relaxed_in": "r²SCAN+rVV10", "starting_structure": "a calculated one from the Materials Project"}, "values": {"mean_charges_e": {"Sb": 1.68, "Br": -0.37}, "charges_of_unlike_sites_e": {"Br1": -0.41, "Br2": -0.35}, "mean_basin_volumes_Å3": {"Sb": 16.9, "Br": 38.1}}, "ground_state": {"method": "r²SCAN+rVV10", "program": "our DFT code", "energy_above_hull_meV_per_atom": 125, "magnetic_order": "none"}, "notes_on_the_results": {"notes": ["The basins leave out 15% of the cell, where the density is under 0.001 electrons per bohr³.", "The remaining notes are on the crystal's structure and ground state.", "By the formula's charges, its Sb has a partly filled s shell, so in the real crystal those ions may split into two valences and open a gap. In our tests BaBiO₃, SrBiO₃ and BiO₂ were metals with one Bi site, but had gaps in lower forms with two."]}, "run_times": {"this_property": ["Our DFT code, r²SCAN+rVV10 single point with Bader charges (11 atoms, 288 k-points): 15 s on 16 vCPUs (AMD EPYC)."]}}